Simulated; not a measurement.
{"formula": "K5AgBi2", "space_group": "R-3m", "property": "Bader charges", "method": {"name": "r²SCAN+rVV10, with Bader's analysis of the density", "program": "our DFT code", "known_error": "In our tests on over 100 crystals, our DFT code's and VASP's mean charges of an element differed by 0.01 e in the median, and by about 0.3 e at most, in perchlorates, where our DFT code's match a calculation with all the electrons."}, "notes": ["A Bader charge is not an oxidation state: in a salt it's usually smaller, and in an alloy it also counts how the atoms share the space.", "Our own script averages the atoms' charges, and gives any maximum of the density on a bond between two like atoms of a non-metal or metalloid to those atoms.", "The values leave out spin–orbit coupling.", "The remaining notes are on the crystal's structure and ground state.", "The ground state's two gaps alone don't show whether spin–orbit coupling has inverted the bands.", "With spin–orbit coupling a gap in r²SCAN+rVV10 is usually too narrow, unless the bands are inverted, so it needn't be nearer the real one than the gap without."], "caution": "The crystal's structure or ground state is in some doubt; see the notes after the results.", "structure": {"cell": {"a": 6.005, "c": 29.308}, "sites": [["K", "3a", 0, 0, 0], ["K", "6c", 0, 0, 0.1314], ["K", "6c", 0, 0, 0.2826], ["Ag", "3b", 0, 0, 0.5], ["Bi", "6c", 0, 0, 0.4067]], "relaxed_in": "r²SCAN+rVV10", "starting_structure": "a calculated one from the Alexandria database"}, "values": {"mean_charges_e": {"K": 0.72, "Ag": -0.56, "Bi": -1.52}, "mean_basin_volumes_Å3": {"K": 25.9, "Ag": 40.4, "Bi": 67.5}}, "ground_state": {"method": "r²SCAN+rVV10", "program": "our DFT code", "energy_above_hull_meV_per_atom": 1, "magnetic_order": "none"}, "notes_on_the_results": {"notes": ["The remaining notes are on the crystal's structure and ground state.", "At its size, the gap in r²SCAN+rVV10 is typically 20 to 40% too narrow, by our tests, and can be under half the real one."]}, "run_times": {"this_property": ["Our DFT code, r²SCAN+rVV10 single point with Bader charges (8 atoms, 196 k-points): 38 s on 4 vCPUs (Intel Xeon)."]}}